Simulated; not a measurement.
{"formula": "Y5Ge3", "space_group": "P6_3/mcm", "property": "vacancy", "of": {"defect": "Ge vacancy", "charge": 0}, "method": {"name": "r²SCAN supercell, relaxed in a fixed cell", "program": "dft", "known_error": "In 25 pure metals the vacancy's energy was 0.3 eV from the measured one on average and up to 1.1 eV off; no alloy or metallic compound was checked, and of magnetic compounds only two oxides, whose O vacancies were 0.3 and 0.9 eV too high."}, "notes": ["It is in a supercell of 48 atoms that repeats every 10.7 Å.", "Its cell was run without spin, so no moment was looked for.", "In the compound the chemical potential of Ge is at most its element's, and wherever it is lower, the vacancy costs less by as much."], "values": {"formation_energy_with_its_atom_put_in_its_element_eV": 3.72, "the_same_with_no_atom_moved_eV": 3.86, "element_as": "Ge (space group Fd-3m)", "change_of_net_moment_muB": null}, "structure": {"cell": {"a": 8.496, "c": 6.442}, "sites": [["Y", "4d", "1/3", "2/3", 0], ["Y", "6g", 0.2429, 0, 0.25], ["Ge", "6g", 0.6069, 0, 0.25]], "relaxed_in": "r²SCAN", "starting_structure": "a calculated one from the Materials Project"}, "ground_state": {"method": "r²SCAN", "program": "dft", "energy_above_hull_meV_per_atom": 0, "magnetic_order": "none"}, "notes_on_the_results": {"notes": ["Relaxing moves the nearest atoms: 9 Y by between 0.06 Å inwards and 0.12 Å outwards.", "A learned potential (PET-OMat) gave DFT its first guess, and found no other low minimum by pushing the atoms around this vacancy."]}, "run_times": {"this_property": ["The learned potential PET-OMat, relaxations of a supercell with a vacancy (47 atoms, 1 defect position): 21 s on 16 vCPUs (Intel Xeon).", "r²SCAN relaxation in a fixed cell, 2 runs (3×3×3 k-mesh, 4 steps): 2.9 min (47 atoms) and 6.6 min (48 atoms) on 16 vCPUs.", "r²SCAN single point, 3 runs: from 46 s (16 atoms, 336 k-points) to 7.2 min (47 atoms, 112 k-points) on 16 vCPUs, summing to 9.2 min.", "r²SCAN single point (16 atoms, 81 k-points): 8 s on 4 vCPUs (AMD EPYC).", "Together these used 5.1 vCPU-hours.", "Its runs, timed or not, include those on the perfect crystal, but not any shared ones behind its element's energy."]}}